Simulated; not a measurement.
{"formula": "NaLiSn2I6", "space_group": "R3", "property": "relaxed structure and formation energy", "method": {"name": "r²SCAN+rVV10", "program": "our DFT code"}, "notes": ["A learned potential took the relaxation's first steps, and DFT finished it. No distortion of lower symmetry was looked for, except any that an order of spins or orbitals brings, so the crystal may be unstable against one.", "The values with spin–orbit coupling rest on a further run, with no atom moved. All the others leave it out. In our tests on six compounds, our DFT code and VASP differed by 0.01 eV per atom on average in the coupling's effect on the formation energy.", "The hull is built from a list of measured and predicted phases of these elements, in the same method. Most of those were relaxed by a learned potential and then loosely by DFT, which in a few left the potential's cell as it was.", "A label such as Sn1 counts that element's sites, in the structure's order.", "The formation energy is relative to bcc Na, bcc Li, grey Sn and solid I₂.", "Our list of phases has no other structure of this formula, so none was compared.", "The gap of a halide in r²SCAN+rVV10 is typically 25 to 35% too narrow, by our tests.", "With spin–orbit coupling a gap in r²SCAN+rVV10 is usually too narrow, so it needn't be nearer the real one than the gap without."], "structure": {"cell": {"a": 7.761, "c": 21.5}, "sites": [["Na", "3a", 0, 0, 0], ["Li", "3a", 0, 0, 0.4986], ["Sn", "3a", 0, 0, 0.3165], ["Sn", "3a", 0, 0, 0.8188], ["I", "9b", 0.0219, 0.3318, 0.5737], ["I", "9b", 0.0296, 0.6765, 0.0771]], "relaxed_in": "r²SCAN+rVV10", "before_relaxation": {"source": "a calculated one from the Alexandria database", "space_group": "R3", "cell": {"a": 7.935, "c": 21.728}, "sites": [["Na", "3a", 0, 0, 0], ["Li", "3a", 0, 0, 0.4955], ["Sn", "3a", 0, 0, 0.3135], ["Sn", "3a", 0, 0, 0.8167], ["I", "9b", 0.0263, 0.337, 0.5699], ["I", "9b", 0.034, 0.6721, 0.0737]]}}, "values": {"formation_energy_eV_per_atom": -0.852, "energy_above_hull_meV_per_atom": 29, "cohesive_energy_eV_per_atom": 2.69, "band_gap_eV": 1.76, "gap_is_direct": false, "least_direct_gap_eV": 1.83, "density_g_per_cm3": 4.57, "volume_Å3_per_atom": 37.39, "magnetic_order": "none", "formation_energy_with_spin_orbit_eV_per_atom": -0.834, "band_gap_with_spin_orbit_eV": 1.54, "least_direct_gap_with_spin_orbit_eV": 1.55, "dimensions_of_bonding": 3, "is_polar": true, "nearest_neighbours_Å": {"Li–I": 2.97, "Na–I": 3.11, "Sn–I": 3.13}, "neighbours": {"Na": "6 I (3 at 3.11 and 3 at 3.21 Å) [NaI₆ octahedron, angles 85 to 94°]", "Li": "6 I (3 at 2.97 and 3 at 3.05 Å) [LiI₆ octahedron, angles 86 to 93°]", "Sn1": "6 I (3 at 3.13 and 3 at 3.21 Å) [SnI₆ octahedron, angles 83 to 96°]", "Sn2": "6 I (3 at 3.15 and 3 at 3.18 Å) [SnI₆ octahedron, angles 84 to 97°]", "I1": "1 Li at 2.97 Å, 2 Sn at 3.15 and 3.21 Å and 1 Na at 3.21 Å", "I2": "1 Li at 3.05 Å, 1 Na at 3.11 Å and 2 Sn at 3.13 and 3.18 Å"}, "shortest_distances_of_other_pairs_Å": {"Na–Sn": 3.9, "Li–Sn": 3.91}, "lowest_mixture_of_other_formulas": [{"formula": "SnI2", "space_group": "P3m1", "share_of_atoms": 0.6, "formation_energy_eV_per_atom": -0.523, "structure_is_by_analogy": true}, {"formula": "LiI", "space_group": "Fm-3m", "share_of_atoms": 0.2, "formation_energy_eV_per_atom": -1.365, "structure_is_from": "the Materials Project"}, {"formula": "NaI", "space_group": "Fm-3m", "share_of_atoms": 0.2, "formation_energy_eV_per_atom": -1.472, "structure_is_from": "the Materials Project"}], "energy_above_that_mixture_meV_per_atom": 29}, "notes_on_the_results": {"notes": ["Through its 6 I, Na shares a face with 1 Sn, edges with 3 Sn, and corners with 6 Li and 3 Sn. Through its 6 I, Li shares a face with 1 Sn, edges with 3 Sn, and corners with 6 Na and 3 Sn. Through its 6 I, Sn1 shares a face with 1 Li, edges with 3 Na, and corners with 3 Li and 6 Sn (Sn–I–Sn 128 to 132°). Through its 6 I, Sn2 shares a face with 1 Na, edges with 3 Li, and corners with 3 Na and 6 Sn (Sn–I–Sn 128 to 132°).", "No moments survive from a start with parallel spins.", "The band gap is indirect, from Γ to the zone-boundary point k = (0, 0.5, 1). The least direct gap lies at Γ. Here k is in the reciprocal axes of the conventional cell."], "on_the_method": {"known_error": "On compounds with a large volume per atom in our tests, it missed measured formation enthalpies by 0.06 eV per atom and volumes by 1.7% on average. Its competing phases and elements may have used any of our builds. Put on one zero, their energies agreed within 0.13 meV per atom in nine of ten, but about one magnetic run in fifty ended in another state."}}, "run_times": {"relaxation_and_ground_state": ["The learned potential PET-MAD, first guess at the structure, which DFT may not use (10 atoms): 8 s on 4 vCPUs (Intel Xeon).", "Our DFT code, r²SCAN+rVV10 single point, 2 runs (10 atoms): 11 s (16 k-points) and 19 s (3×3×3 k-mesh, spin-polarised) on 4 vCPUs (Intel Xeon).", "Our DFT code, r²SCAN+rVV10 relaxation (10 atoms, 3×3×3 k-mesh, 9 steps): 45 s on 4 vCPUs (Intel Xeon).", "Our DFT code, r²SCAN+rVV10 relaxation (10 atoms, 100 k-points, 2 steps): 14 s on 16 vCPUs (Intel Xeon).", "Our DFT code, r²SCAN+rVV10 single point with band energies, 2 runs (10 atoms, 3×3×3 k-mesh): 9 s (bands at 35 k-points) and 18 s (bands at 53 k-points) on 16 vCPUs (Intel Xeon).", "Our DFT code, r²SCAN+rVV10+SOC single point with band energies, 2 runs (10 atoms, 16 k-points): 8 s (with a search for the band edges over many further k-points) and 12 s (bands at 8 k-points) on 16 vCPUs (Intel Xeon).", "Together these used 22 vCPU-minutes."]}}